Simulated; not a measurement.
{"formula": "KCdP3O9", "space_group": "P-6c2", "property": "spin–orbit splittings at the band edges", "method": {"name": "r²SCAN with spin–orbit coupling", "program": "dft", "known_error": "In our tests on 11 semiconductors with no atom heavier than tellurium, r²SCAN's split-off energies were typically 5% under the measured ones (in Carrier and Wei, arXiv:cond-mat/0403409), while its gaps are usually too narrow, and its spin splittings have had only one test against measurement (Sakano et al., arXiv:1205.3005)."}, "notes": ["The bands, and so the gap, were made self-consistent with spin–orbit coupling, with no atom moved.", "The remaining notes are on the crystal's structure and ground state.", "The gap in r²SCAN is typically 20 to 30% too narrow, by our tests."], "values": {"r²SCAN_gap_without_the_coupling_eV": 5.06, "r²SCAN_gap_with_the_coupling_eV": 5.06, "valence_top_at": "M", "conduction_bottom_at": "Γ", "valence_spin_splitting_meV": 0, "valence_spin_splitting_coefficient_α_eV_Å": "under 0.05", "conduction_spin_splitting_meV": 0, "conduction_spin_splitting_coefficient_α_eV_Å": "under 0.05"}, "structure": {"cell": {"a": 6.789, "c": 10.194}, "sites": [["K", "2a", 0, 0, 0], ["Cd", "2c", "1/3", "2/3", 0], ["P", "6k", 0.4367, 0.062, 0.25], ["O", "6k", 0.4382, 0.299, 0.25], ["O", "12l", 0.0556, 0.3864, 0.1245]], "relaxed_in": "r²SCAN", "starting_structure": "a calculated one from the Materials Project"}, "ground_state": {"method": "r²SCAN", "program": "dft", "energy_above_hull_meV_per_atom": 0, "magnetic_order": "none"}, "notes_on_the_results": {"notes": ["Without the coupling, neither edge is a threefold level that lies clear of the other bands, so no split-off energy is given.", "Spins at the valence edge: the band's two branches lie within 1 meV of each other. Near M they have no splitting that is linear in k, or one with a coefficient under 0.05 eV Å. The fit gives about 0.006, which is too small to be resolved here.", "Spins at the conduction edge: the band's two branches lie within 1 meV of each other. Near Γ they have no splitting that is linear in k, or one with a coefficient under 0.05 eV Å."]}, "run_times": {"this_property": ["r²SCAN+SOC single point with band energies (28 atoms, 48 k-points, with a search for the band edges over many further k-points): 3.1 min on 16 vCPUs (Intel Xeon)."]}}